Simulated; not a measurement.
{"formula": "BaAg2Ga", "space_group": "P6_3/mmc", "property": "optical response and colour of a metal", "method": {"name": "r²SCAN", "program": "dft", "known_error": "In our tests on 21 metals, its reflectance near 633 nm missed the measured one by 4 percentage points in the median, but by 19 to 28 in copper, TiN and AuAl₂, and in an earlier test by 38 in VN."}, "notes": ["The spectrum is that of independent particles, without local fields or spin–orbit coupling. The free electrons' damping isn't calculated, but taken as 0.1 eV. The transitions between bands are smeared by 0.1 eV, and their lifetimes, which would smooth peaks and dips, are left out.", "A reflectance is a flat surface's at normal incidence, and the colour is that of its mirror reflection in daylight. They and ε are means over polarisations. The film is free-standing and has that mean ε, and the sunlight is AM1.5G. The sphere is far smaller than the wavelength, and a value for a range is a mean over photon energy. The dip is the lowest clear local minimum from 390 to 750 nm, and its place is only rough.", "r²SCAN puts the filled d bands of Ag too high, so any transitions from them begin too low, in a true metal by some tenths of an eV.", "The lowest plasmon is taken as the first energy at which ε₁ rises through zero with an ε₂ under 2, or under 5 if that zero is sharp. The strongest peak of energy loss can lie far higher."], "caution": "The crystal's structure or ground state is in some doubt; see the notes after the results.", "structure": {"cell": {"a": 4.612, "c": 11.542}, "sites": [["Ba", "2c", "1/3", "2/3", 0.25], ["Ag", "4f", "1/3", "2/3", 0.544], ["Ga", "2a", 0, 0, 0]], "relaxed_in": "r²SCAN", "starting_structure": "a guess, made by putting other elements into a known structure and scaling its cell"}, "values": {"unscreened_plasma_energy_of_free_electrons_eV": 4.97, "least_unscreened_plasma_energy_over_polarisations_eV": 1.92, "polarisation_of_plasmon_and_onset": "across c", "lowest_plasmon_eV": 2.94, "interband_onset_eV": null, "width_of_clear_window_above_plasmon_eV": 0.0, "reflectance_percent": {"450 nm": 45, "550 nm": 69, "633 nm": 62, "650 nm": 62}, "permittivity_at_633_nm": {"ε1": -6.0, "ε2": 11}, "dip_in_reflectance": {"wavelength_nm": 420, "reflectance_percent": 23}, "interband_ε2": {"0.5 eV": 41, "0.75 eV": 38, "1 eV": 22, "1.25 eV": 15, "1.5 eV": 11, "2 eV": 11, "3 eV": 4.3, "5 eV": 4.1}, "plasmonic_quality_−ε1/ε2_at_633_nm": 0.55, "colour_CIELAB": {"L*": 85, "a*": -9, "b*": 21, "C*": 23}, "sunlight_absorbed_by_an_opaque_piece_percent": 36, "daylight_through_a_10_nm_film_percent": 46, "width_of_hyperbolic_range_eV": 0.0, "absorption_of_a_small_sphere_in_water_um2_per_um3": {"400 to 700 nm": 37, "700 to 1350 nm": 5.3}, "mean_interband_ε2_from_800_to_2500_nm": 25}, "ground_state": {"method": "r²SCAN", "program": "dft", "energy_above_hull_meV_per_atom": 68, "magnetic_order": "none"}, "notes_on_the_results": {"notes": ["The free electrons' plasma energy is 4.97 eV (5.9 across c and 1.9 along c). The plasmon is given for light polarised across c, where the crystal conducts best. With the transitions between bands, the lowest plasmon lies at 2.94 eV, where that polarisation's ε₁ rises through zero and ε₂, with the free electrons' part, is 2.9. With such a loss a zero counts only if its width is under a fifth of its energy, and this one's width is 0.39 eV. By axis, the lowest plasmons are: 2.94 eV across c and 7.19 eV (a zero at 0.41 eV is too damped) along c.", "Up to 8 eV, the mean ε₂ of the transitions between bands has a local peak of 8.9 at 3.4 eV. For light polarised across c, the ε₂ of the transitions between bands is already over 1 at 0.3 eV, the lowest energy that is looked at, so no onset is given. It is over 1 at the plasmon, so no clear window, in which it would stay under 1, opens there.", "At 633 nm, by axis, ε is −11 + 9.3i across c and 4.9 + 14i along c. Depending on the polarisation, it reflects 72% across c and 43% along c, a contrast of 29 points.", "Between 0.5 and 5 eV, a small sphere of it in water absorbs with its most prominent peak at 2.71 eV, where its cross-section for each volume is 86 μm² per μm³ and ε is −3.3 + 2.5i for the polarisation that absorbs most. The sphere's plasmon needs ε₁ near −3.5 and a small ε₂.", "From 0.42 eV to 2.07 eV, ε₁ is negative for one polarisation and positive for another, and that is the widest of several such stretches. But to count as hyperbolic it has to be larger in size than ε₂ in both, and no such range is 0.05 eV wide. Within that stretch it comes nearest at 0.64 eV, where ε is −75 + 64i across c and 13 + 19i along c.", "The remaining notes are on the crystal's structure and ground state.", "The crystal's relaxation moved far from the starting structure."]}, "run_times": {"this_property": ["r²SCAN single point with independent-particle optics (8 atoms, 400 k-points, 132 bands, k·p interpolation between the k-points): 71 s on 4 vCPUs (AMD EPYC)."]}}